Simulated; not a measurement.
{"formula": "TiV2Fe3", "space_group": "P4/mmm", "property": "magnetic moments under pressure", "method": {"name": "r²SCAN, from cells of slightly less and more volume with the shape and atoms relaxed, at 0 K", "program": "dft", "known_error": "In our tests of r²SCAN on three strongly magnetic metals, the net moment's fall with pressure was within 12% of the measured one in two of them, but three times too small in YFe₂, and in 29 crystals whose d ln m/d ln V was 1 or more, another meta-GGA found no magnetic order in half, and typically differed by a factor of two in the rest."}, "notes": ["r²SCAN can give V, Cr or Mn moments that are too large, or that the real metal lacks, and may then make it far too soft. In one test, on ten metals in which a third or more of the atoms were of those elements and had at least 1 μB, three bulk moduli were 24 to 43% below the measured ones, and the rest within 18%.", "The remaining notes are on the crystal's structure and ground state.", "r²SCAN puts the magnetic metals Cr, Fe and Co too low in energy beside many of their compounds, so one that has been made can seem unstable, most of all where that element is among its competing phases.", "r²SCAN can give a metal moments that are too large, or that the real one lacks, and can choose the wrong order."], "structure": {"cell": {"a": 2.956, "c": 8.93}, "sites": [["Ti", "1a", 0, 0, 0], ["V", "2g", 0, 0, 0.3347], ["Fe", "1d", 0.5, 0.5, 0.5], ["Fe", "2h", 0.5, 0.5, 0.1765]], "relaxed_in": "r²SCAN", "starting_structure": "a calculated one from the Alexandria database"}, "values": {"log_moment_slope_with_log_volume": 2.34, "hydrostatic_bulk_modulus_GPa": 116}, "ground_state": {"method": "r²SCAN", "program": "dft", "energy_above_hull_meV_per_atom": 38, "magnetic_order": "ferrimagnetic"}, "notes_on_the_results": {"notes": ["With 2% less and more volume (steps of 0.02 in ln V), and the shape and atoms relaxed, in the same magnetic order, the pressure changes by +2.33 and −2.33 GPa, which is a bulk modulus of 116 GPa. Each 1% of volume changes a by 0.33% and c by 0.34%.", "The integral of the spin density's size, which is 1.98 μB per atom, changes by −5.02% when squeezed and by +4.35% when stretched, so d ln m/d ln V is 2.34. The net moment changes by −0.088 and +0.064 μB per formula unit."]}, "run_times": {"this_property": ["r²SCAN relaxation in a fixed cell, 5 runs (6 atoms, 1,152 k-points, spin-polarised): from 10 s (1 step) to 20 s (4 steps) on 16 vCPUs, summing to 68 s."]}}